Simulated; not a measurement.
{"formula": "Ra3ZnNb2O9", "space_group": "P-3m1", "property": "orbital make-up of the electronic states", "method": {"name": "r²SCAN, with Löwdin's projections of the states", "program": "our DFT code", "known_error": "In our tests on 61 crystals, our DFT code and VASP agreed within 0.05 eV on a centre and 1 point on a share nine times in ten, but another choice of orbitals often changes a share by 10 to 60% of itself, and typically moves a centre by 0.1 eV, or by 0.3 for an early metal's d and 0.7 for a metal's p."}, "notes": ["Our DFT code projects the states on free atoms' orbitals, made orthogonal by Löwdin's method, and our own script averages over energy, so counts and shares are approximate.", "A shell's centre is the mean energy of the middle 80% of its filled states, over all its element's atoms, and its marks are the means around their 10% and 90% points. Its count includes its share of the bonds, so a formally empty shell has one too.", "What a shell has below the lowest energy that is counted, as in the 2s bands of N, O and F, is left out, so its count can be short.", "In our tests against measurement (in arXiv:1505.05245 and arXiv:2007.11150), r²SCAN put the d states of Zn and Cd 1.6 to 3.2 eV too high.", "Energies are from the valence-band top, and states are counted down to −12 eV, or −17 for Zn 3d. A shell may have gaps between its marks, so its centre is a mean and needn't be a level. Weight in a distant band can pull a mark far out, and the centre too.", "The shares of the highest filled and the lowest empty state are means over any states that are degenerate with them. Those within 0.3 eV can differ, since a flatter band nearby can outweigh that state.", "The rest of the states lies in shells that aren't named, such as most elements' outer s, or in no orbital, as between the atoms. Most metals' empty p shells aren't projected on, so their neighbours' counts and shares take in part of that weight.", "The empty d shell of Ra is projected on for the shares, and not for the counts.", "The d shell of Ra is wide enough to take in part of the neighbours' states, so its weight in the filled states can be too high.", "The values leave out spin–orbit coupling.", "The remaining notes are on the crystal's structure and ground state.", "Nearly all the compounds of Ra from which the hull is built are copies of like elements' compounds, so a missing competing phase is likelier than usual.", "In a wide-gap oxide of Ti, V, Nb, Ta, Mo or W, the gap in r²SCAN is typically 0 to 15% below the measured edge of absorption, by our tests."], "structure": {"cell": {"a": 5.867, "c": 7.205}, "sites": [["Ra", "1a", 0, 0, 0], ["Ra", "2d", "1/3", "2/3", 0.3351], ["Zn", "1b", 0, 0, 0.5], ["Nb", "2d", "1/3", "2/3", 0.8238], ["O", "3e", 0.5, 0, 0], ["O", "6i", 0.1739, 0.8261, 0.6776]], "relaxed_in": "r²SCAN", "starting_structure": "a guess, made by putting other elements into another crystal's structure, with its cell estimated from like compounds, by learned potentials and a fit to DFT's volumes"}, "values": {"filled_shells": {"Zn 3d": {"electrons_per_atom": 10.0, "centre_eV": -4.46, "lower_mark_eV": -5.0, "upper_mark_eV": -2.6}, "Nb 4d": {"electrons_per_atom": 2.6, "centre_eV": -3.1, "lower_mark_eV": -5.6, "upper_mark_eV": -1.9}, "O 2p": {"electrons_per_atom": 5.1, "centre_eV": -1.74, "lower_mark_eV": -4.1, "upper_mark_eV": -0.3}}, "shares_within_0.3_eV_of_the_valence_band_top_percent": {"O 2p": 94, "Zn 3d": 1, "Ra 6d": 1, "the rest": 3}, "shares_within_0.3_eV_of_the_conduction_band_bottom_percent": {"Nb 4d": 72, "O 2p": 18, "Ra 6d": 5, "the rest": 4}, "shares_of_the_highest_filled_state_percent": {"O 2p": 96, "Zn 3d": 2, "the rest": 2}, "shares_of_the_lowest_empty_state_percent": {"Nb 4d": 70, "O 2p": 18, "Ra 6d": 5, "the rest": 7}}, "ground_state": {"method": "r²SCAN", "program": "our DFT code", "energy_above_hull_meV_per_atom": 0, "magnetic_order": "none"}, "run_times": {"this_property": ["Our DFT code, r²SCAN single point with density of states, 2 runs (15 atoms, 100 k-points, 968-point k-mesh for the density of states): 23 to 31 s each on 16 vCPUs (Intel Xeon).", "Of these, the runs added for the analysis of the shells (methods run: r²SCAN) used 6.1 vCPU-minutes.", "Of these, the runs added for the analysis of the band edges (methods run: r²SCAN) used 8.3 vCPU-minutes.", "A calculation may also rest on runs that weren't added for it."]}}